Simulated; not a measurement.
{"series": "Permittivity and gap: perovskite SrTiO₃ with n times 1 Ba for Sr, with its cations in a quasi-random order, as a (001) film at −2% biaxial strain", "what_changes": "the share", "about": "These values are gathered from the members' own records, and the series may have further members that aren't given here. A pair of members is compared in the methods that have both. The methods disagree on it if two put it in opposite orders, each by more than any stated margin, and it's otherwise too close to tell if one is within that margin. Signs are counted likewise. A percentage is null where the mean size is within the margin. Agreement between methods doesn't show that they're right.", "quantities": [{"quantity": "1000 over the static permittivity normal to the film", "methods_and_checks": [{"for": ["n = 0"], "about": "DFT in VASP at 0 K, in small ordered cells, from structures that the learned potential PET-MAD proposed. Each functional has its own relaxations. A ferroelectric cell's permittivity is that of one frozen domain. So a dopant or strain that makes it more polar can lower it here, and yet raise it at room temperature, by bringing the Curie point nearer. No such permittivity has a check against measurements. Of the checks against measurements that bear on such cells, r²SCAN+rVV10 passed 2 and missed 3, as the members' records say. Undoped SrTiO₃ is slightly ferroelectric here in r²SCAN+rVV10 and PBEsol, but not in the LDA, so a change that undoes this can raise its permittivity. The real crystal isn't polar even when cold, because of its ions' quantum motion, which is left out here."}, {"for": ["n = 1 in 4 formula units, Sr₃BaTi₄O₁₂", "n = 4 in 8 formula units, Sr₄Ba₄Ti₈O₂₄"], "about": "DFT in VASP at 0 K, in small ordered cells, from structures that the learned potential PET-MAD proposed. Each functional has its own relaxations. A ferroelectric cell's permittivity is that of one frozen domain. So a dopant or strain that makes it more polar can lower it here, and yet raise it at room temperature, by bringing the Curie point nearer. No such permittivity has a check against measurements. Of the checks against measurements that bear on such cells, r²SCAN+rVV10 passed 2 and missed 4, as the members' records say. It missed the check of changes with doping and alloying. A doped cell is one arrangement in one shape of cell, either of which can decide the sign of a change. Undoped SrTiO₃ is slightly ferroelectric here in r²SCAN+rVV10 and PBEsol, but not in the LDA, so a change that undoes this can raise its permittivity. The real crystal isn't polar even when cold, because of its ions' quantum motion, which is left out here."}], "members": [{"member": "n = 0", "note": "By formal charges, its ions' shifts give a polarisation in µC/cm² of 15.7 in r²SCAN+rVV10, 16.3 in PBEsol and 11.5 in the LDA. Its own record lists a doubt.", "r²SCAN+rVV10": 17.6, "PBEsol": 18.5, "LDA": 10.8}, {"member": "n = 1 in 4 formula units, Sr₃BaTi₄O₁₂", "note": "By formal charges, its ions' shifts give a polarisation in µC/cm² of 22.7 in r²SCAN+rVV10, 22.8 in PBEsol and 17.3 in the LDA. In r²SCAN+rVV10 a direction is too flat to resolve, so the value may be as low as 0. Its own record lists a doubt.", "r²SCAN+rVV10": 23.7, "PBEsol": 20.3, "LDA": 17.0}, {"member": "n = 4 in 8 formula units, Sr₄Ba₄Ti₈O₂₄", "note": "As the cell repeats, its added Ba atoms form an endless network of sites under 4 Å apart. By formal charges, its ions' shifts give a polarisation in µC/cm² of 25.7 in r²SCAN+rVV10, 27.3 in PBEsol and 23.8 in the LDA. Its own record lists a doubt.", "r²SCAN+rVV10": 35.0, "PBEsol": 33.4, "LDA": 28.3}], "agreement": {"margin": 0.4, "all methods": {"on_each_member's_sign": {"agree": 3, "disagree": 0}, "on_each_pair's_order": {"agree": 3, "disagree": 0}}, "PBEsol against r²SCAN+rVV10": {"on_each_member's_sign": {"agree": 3, "disagree": 0}, "on_each_pair's_order": {"agree": 3, "disagree": 0}, "mean_difference": -1.37, "mean_absolute_difference_as_percent_of_the_mean_size": 7.7, "mean_absolute_difference_in_changes_between_members_as_percent_of_their_mean_size": 24.7}, "LDA against r²SCAN+rVV10": {"on_each_member's_sign": {"agree": 3, "disagree": 0}, "on_each_pair's_order": {"agree": 3, "disagree": 0}, "mean_difference": -6.73, "mean_absolute_difference_as_percent_of_the_mean_size": 26.5, "mean_absolute_difference_in_changes_between_members_as_percent_of_their_mean_size": 0.6}}}, {"quantity": "1000 over the mean static permittivity", "methods_and_checks": [{"for": ["n = 0"], "about": "DFT in VASP at 0 K, in small ordered cells, from structures that the learned potential PET-MAD proposed. Each functional has its own relaxations. A ferroelectric cell's permittivity is that of one frozen domain. So a dopant or strain that makes it more polar can lower it here, and yet raise it at room temperature, by bringing the Curie point nearer. No such permittivity has a check against measurements. Of the checks against measurements that bear on such cells, r²SCAN+rVV10 passed 2 and missed 3, as the members' records say. Undoped SrTiO₃ is slightly ferroelectric here in r²SCAN+rVV10 and PBEsol, but not in the LDA, so a change that undoes this can raise its permittivity. The real crystal isn't polar even when cold, because of its ions' quantum motion, which is left out here."}, {"for": ["n = 1 in 4 formula units, Sr₃BaTi₄O₁₂", "n = 4 in 8 formula units, Sr₄Ba₄Ti₈O₂₄"], "about": "DFT in VASP at 0 K, in small ordered cells, from structures that the learned potential PET-MAD proposed. Each functional has its own relaxations. A ferroelectric cell's permittivity is that of one frozen domain. So a dopant or strain that makes it more polar can lower it here, and yet raise it at room temperature, by bringing the Curie point nearer. No such permittivity has a check against measurements. Of the checks against measurements that bear on such cells, r²SCAN+rVV10 passed 2 and missed 4, as the members' records say. It missed the check of changes with doping and alloying. A doped cell is one arrangement in one shape of cell, either of which can decide the sign of a change. Undoped SrTiO₃ is slightly ferroelectric here in r²SCAN+rVV10 and PBEsol, but not in the LDA, so a change that undoes this can raise its permittivity. The real crystal isn't polar even when cold, because of its ions' quantum motion, which is left out here."}], "members": [{"member": "n = 0", "note": "By formal charges, its ions' shifts give a polarisation in µC/cm² of 15.7 in r²SCAN+rVV10, 16.3 in PBEsol and 11.5 in the LDA. Its own record lists a doubt.", "r²SCAN+rVV10": 11.3, "PBEsol": 9.7, "LDA": 10.5}, {"member": "n = 1 in 4 formula units, Sr₃BaTi₄O₁₂", "note": "By formal charges, its ions' shifts give a polarisation in µC/cm² of 22.7 in r²SCAN+rVV10, 22.8 in PBEsol and 17.3 in the LDA. Its own record lists a doubt.", "r²SCAN+rVV10": 12.5, "PBEsol": 9.8, "LDA": 11.4}, {"member": "n = 4 in 8 formula units, Sr₄Ba₄Ti₈O₂₄", "note": "As the cell repeats, its added Ba atoms form an endless network of sites under 4 Å apart. By formal charges, its ions' shifts give a polarisation in µC/cm² of 25.7 in r²SCAN+rVV10, 27.3 in PBEsol and 23.8 in the LDA. Its own record lists a doubt.", "r²SCAN+rVV10": 12.5, "PBEsol": 11.9, "LDA": 14.4}], "agreement": {"margin": 0.4, "all methods": {"on_each_member's_sign": {"agree": 3, "disagree": 0}, "on_each_pair's_order": {"agree": 1, "disagree": 0, "too_close_to_tell": 2}}, "PBEsol against r²SCAN+rVV10": {"on_each_member's_sign": {"agree": 3, "disagree": 0}, "on_each_pair's_order": {"agree": 1, "disagree": 0, "too_close_to_tell": 2}, "mean_difference": -1.63, "mean_absolute_difference_as_percent_of_the_mean_size": 13.5, "mean_absolute_difference_in_changes_between_members_as_percent_of_their_mean_size": 175.0}, "LDA against r²SCAN+rVV10": {"on_each_member's_sign": {"agree": 3, "disagree": 0}, "on_each_pair's_order": {"agree": 2, "disagree": 0, "too_close_to_tell": 1}, "mean_difference": 0.0, "mean_absolute_difference_as_percent_of_the_mean_size": 10.5, "mean_absolute_difference_in_changes_between_members_as_percent_of_their_mean_size": 250.0}}}, {"quantity": "the permittivity between fields of ±1 MV/cm normal to the film", "methods_and_checks": [{"for": ["n = 0"], "about": "DFT in VASP at 0 K, in small ordered cells, from structures that the learned potential PET-MAD proposed. Each functional has its own relaxations. Of the checks against measurements that bear on such cells, r²SCAN+rVV10 passed none and missed 1, as the members' records say."}, {"for": ["n = 1 in 4 formula units, Sr₃BaTi₄O₁₂", "n = 4 in 8 formula units, Sr₄Ba₄Ti₈O₂₄"], "about": "DFT in VASP at 0 K, in small ordered cells, from structures that the learned potential PET-MAD proposed. Each functional has its own relaxations. Of the checks against measurements that bear on such cells, r²SCAN+rVV10 passed none and missed 1, as the members' records say. A doped cell is one arrangement in one shape of cell, either of which can decide the sign of a change."}], "members": [{"member": "n = 0", "note": "The field switches it in the LDA. Its own record lists a doubt.", "r²SCAN+rVV10": 63.7, "PBEsol": 58.7, "LDA": 271.0}, {"member": "n = 1 in 4 formula units, Sr₃BaTi₄O₁₂", "note": "Its own record lists a doubt.", "r²SCAN+rVV10": 43.1, "PBEsol": 51.3, "LDA": 63.9}, {"member": "n = 4 in 8 formula units, Sr₄Ba₄Ti₈O₂₄", "note": "As the cell repeats, its added Ba atoms form an endless network of sites under 4 Å apart. Its own record lists a doubt.", "r²SCAN+rVV10": 28.5, "PBEsol": 30.0, "LDA": 35.5}], "agreement": {"margin": 1.8, "all methods": {"on_each_member's_sign": {"agree": 3, "disagree": 0}, "on_each_pair's_order": {"agree": 3, "disagree": 0}}, "PBEsol against r²SCAN+rVV10": {"on_each_member's_sign": {"agree": 3, "disagree": 0}, "on_each_pair's_order": {"agree": 3, "disagree": 0}, "mean_difference": 1.57, "mean_absolute_difference_as_percent_of_the_mean_size": 10.9, "mean_absolute_difference_in_changes_between_members_as_percent_of_their_mean_size": 37.5}, "LDA against r²SCAN+rVV10": {"on_each_member's_sign": {"agree": 3, "disagree": 0}, "on_each_pair's_order": {"agree": 3, "disagree": 0}, "mean_difference": 78.4, "mean_absolute_difference_as_percent_of_the_mean_size": 173.8, "mean_absolute_difference_in_changes_between_members_as_percent_of_their_mean_size": 569.0}}}, {"quantity": "the gap, in eV", "methods_and_checks": [{"for": ["n = 0"], "about": "DFT in VASP at 0 K, in small ordered cells, from structures that the learned potential PET-MAD proposed. Each functional has its own relaxations, but for the hybrids and any G₀W₀, which are on the r²SCAN+rVV10 structures. Of the checks against measurements that bear on such cells, HSE06 passed 1 and missed none, as the members' records say."}, {"for": ["n = 1 in 4 formula units, Sr₃BaTi₄O₁₂", "n = 4 in 8 formula units, Sr₄Ba₄Ti₈O₂₄"], "about": "DFT in VASP at 0 K, in small ordered cells, from structures that the learned potential PET-MAD proposed. Each functional has its own relaxations, but for the hybrids and any G₀W₀, which are on the r²SCAN+rVV10 structures. Of the checks against measurements that bear on such cells, HSE06 passed 1 and missed none, as the members' records say. A doped cell is one arrangement in one shape of cell, either of which can decide the sign of a change."}], "members": [{"member": "n = 0", "note": "Its own record lists a doubt.", "r²SCAN+rVV10": 2.56, "PBEsol": 2.18, "LDA": 2.22, "HSE06": 3.7, "dielectric-dependent hybrid": 3.66}, {"member": "n = 1 in 4 formula units, Sr₃BaTi₄O₁₂", "note": "Its own record lists a doubt.", "r²SCAN+rVV10": 2.32, "PBEsol": 1.99, "LDA": 2.03, "HSE06": 3.45, "dielectric-dependent hybrid": 3.43}, {"member": "n = 4 in 8 formula units, Sr₄Ba₄Ti₈O₂₄", "note": "As the cell repeats, its added Ba atoms form an endless network of sites under 4 Å apart. Its own record lists a doubt.", "r²SCAN+rVV10": 2.3, "PBEsol": 1.9, "LDA": 1.89, "HSE06": 3.43, "dielectric-dependent hybrid": 3.41}], "agreement": {"margin": 0.02, "all methods": {"on_each_member's_sign": {"agree": 3, "disagree": 0}, "on_each_pair's_order": {"agree": 2, "disagree": 0, "too_close_to_tell": 1}}, "PBEsol against r²SCAN+rVV10": {"on_each_member's_sign": {"agree": 3, "disagree": 0}, "on_each_pair's_order": {"agree": 2, "disagree": 0, "too_close_to_tell": 1}, "mean_difference": -0.37, "mean_absolute_difference_as_percent_of_the_mean_size": 15.5, "mean_absolute_difference_in_changes_between_members_as_percent_of_their_mean_size": 26.9}, "LDA against r²SCAN+rVV10": {"on_each_member's_sign": {"agree": 3, "disagree": 0}, "on_each_pair's_order": {"agree": 2, "disagree": 0, "too_close_to_tell": 1}, "mean_difference": -0.347, "mean_absolute_difference_as_percent_of_the_mean_size": 14.5, "mean_absolute_difference_in_changes_between_members_as_percent_of_their_mean_size": 46.2}, "HSE06 against r²SCAN+rVV10": {"on_each_member's_sign": {"agree": 3, "disagree": 0}, "on_each_pair's_order": {"agree": 2, "disagree": 0, "too_close_to_tell": 1}, "mean_difference": 1.13, "mean_absolute_difference_as_percent_of_the_mean_size": 47.4, "mean_absolute_difference_in_changes_between_members_as_percent_of_their_mean_size": 3.8}, "dielectric-dependent hybrid against r²SCAN+rVV10": {"on_each_member's_sign": {"agree": 3, "disagree": 0}, "on_each_pair's_order": {"agree": 2, "disagree": 0, "too_close_to_tell": 1}, "mean_difference": 1.11, "mean_absolute_difference_as_percent_of_the_mean_size": 46.2, "mean_absolute_difference_in_changes_between_members_as_percent_of_their_mean_size": 3.8}}}]}